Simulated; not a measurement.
{"material": "NiBi₂ on 6H-SiC(000-1)", "family": "contacts to silicon carbide", "design": {"semiconductor": "6H-SiC", "face": "(000-1)", "contact": "NiBi2"}, "name": "NiBi₂ on 6H-SiC(000-1)", "semiconductor": "6H-SiC", "semiconductor_face": "(000-1)", "contact": "NiBi2", "contact_structure": "relaxed from COD 4003075", "contact_space_group": "C2/m", "spin": "none, so any magnetic order is left out", "terminating_element": null, "segregated_element": null, "method": "Periodic cells of alternating semiconductor and contact, each with two interfaces and its own orientation of the contact, which takes the strain. The learned potential PET-MAD chose each cell's endings and arrangement. Our DFT code then relaxed all but the semiconductor's middle in r²SCAN (PAW, 480 eV). A barrier joins r²SCAN's Fermi level to the bulk's HSE06 band edges through the electrostatic potential in that middle, with spin–orbit coupling in the valence edge. It is the named face's, and the interface energy is the mean of that face's and the opposite one's. The interface energy is against the bulk semiconductor and the strained contact, whose strain energy is the learned potential's, at the chemical potentials given, which are in the middle of any range that is left free, and against the pure element for any added atoms. That with no reservoir has each cell at the potentials that favour it least, of those that the two crystals allow. A relaxation has settled once its forces are under 0.12 eV/Å and the next step promises under 0.03 eV, or once they are under 0.35 eV/Å and two steps have gained under 0.03 eV.", "check_against_measurements": {"summary": "This method failed its comparison with measurements on such contacts. Against 8 published barriers of cleanly laid or reacted contacts on bare 6H-SiC, it was 0.39 eV off (root mean square), and 0.18 eV too high on average. Seven more, on oxygen-covered 3C-SiC, were 0.71 eV too low. Over all 15, the difference between two contacts was 0.51 eV off, which is worse than the 0.41 eV of predicting none, and had the right sign in only 12 of 23 pairs that differ by 0.2 eV or more. Most compounds, and interface energies, are unchecked. The calculated gaps are 0.11 to 0.14 eV under the measured ones in Hara's thesis (Kyoto University). So these values are this method's, and aren't known to be a real contact's.", "properties": {}}, "notes": ["with one cell, the barrier is that of the arrangement found, and another search could give a different one", "on this polar face the barrier is rough, as the potential's slope in the semiconductor's middle is followed in a straight line to the face", "every interface is clean and at 0 K; the search lets the outer 3 to 4 Å of each crystal mix, which for a reactive metal can take up most or all of the contact, as that may be only 11 Å thick", "the search is short and can miss the lowest arrangement, and the barriers have no image lowering or band bending", "the k-mesh is shifted to leave out the zone's centre, so states at a band's very edge aren't sampled; a negative barrier means that the Fermi level lies in the band, and its size is rough", "VASP supplied the band edges' small steps from the k-mesh to the true extrema, and the spin–orbit shift", "the search could add or remove outer atoms, so the element that meets the contact needn't be the one that usually ends this face"], "electron_barrier_eV": 1.19, "hole_barrier_eV": 1.72, "hse06_band_gap_eV": 2.91, "interface_energy_J_per_m2": 0.94, "interface_energy_with_no_reservoir_J_per_m2": 1.31, "values_are": "means over the cells", "cells_without_a_result": 0, "barrier_standard_error_eV": 0.27, "barrier_standard_error_is": "from the 0.27 eV by which such a contact's cells usually scatter", "chemical_potentials_against_the_elements_eV": {"Si": -0.36, "C": -0.36, "Ni": 0.02, "Bi": 0.02}, "cells": [{"contact_face": "(100)", "contact_strains_percent": [1.0, -4.1], "area_angstrom2": 65.6, "formula": "C72Bi24Ni22Si80", "electron_barrier_eV": 1.19, "hole_barrier_eV": 1.72, "interface_energy_J_per_m2": 0.94, "rough_electron_barrier_at_the_opposite_face_eV": 1.09, "k_mesh": [6, 2, 1], "largest_force_eV_per_angstrom": 0.077, "relaxation_settled": true, "thickest_mixed_layer_angstrom": 0.0, "contact_atoms": 46, "contact_atoms_over_3.6_angstrom_from_the_semiconductors": 23, "structure_from_the_learned_potential": {"lattice_angstrom": [[4.615, 2.664, 0.0], [-6.153, 10.658, 0.0], [-3.334, 2.483, 39.899]], "species": ["Bi", "Bi", "Bi", "Bi", "Bi", "Bi", "Ni", "Ni", "Ni", "Ni", "Ni", "Ni", "Ni", "Ni", "Si", "Si", "Si", "Si", "Si", "Si", "Si", "Si", "C", "C", "C", "C", "C", "C", "C", "C", "Si", "Si", "Si", "Si", "Si", "Si", "Si", "Si", "C", "C", "C", "C", "C", "C", "C", "C", "Si", "Si", "Si", "Si", "Si", "Si", "Si", "Si", "C", "C", "C", "C", "C", "C", "C", "C", "Si", "Si", "Si", "Si", "Si", "Si", "Si", "Si", "C", "C", "C", "C", "C", "C", "C", "C", "Si", "Si", "Si", "Si", "Si", "Si", "Si", "Si", "C", "C", "C", "C", "C", "C", "C", "C", "Si", "Si", "Si", "Si", "Si", "Si", "Si", "Si", "C", "C", "C", "C", "C", "C", "C", "C", "Si", "Si", "Si", "Si", "Si", "Si", "Si", "Si", "C", "C", "C", "C", "C", "C", "C", "C", "Si", "Si", "Si", "Si", "Si", "Si", "Si", "Si", "C", "C", "C", "C", "C", "C", "C", "C", "Si", "Si", "Si", "Si", "Si", "Si", "Si", "Si", "C", "C", "C", "C", "C", "C", "C", "C", "Si", "Si", "Si", "Si", "Si", "Si", "Si", "Si", "Ni", "Ni", "Ni", "Ni", "Ni", "Ni", "Ni", "Ni", "Bi", "Bi", "Bi", "Bi", "Bi", "Bi", "Bi", "Bi", "Bi", "Bi", "Bi", "Bi", "Ni", "Ni", "Ni", "Ni", "Ni", "Ni", "Bi", "Bi", "Bi", "Bi", "Bi", "Bi"], "cartesian_positions_angstrom": [[-2.25, 10.841, -14.562], [1.637, 3.734, -14.376], [-0.389, 7.184, -14.197], [0.401, 0.586, -13.468], [-1.668, 4.113, -13.292], [-3.687, 7.539, -13.184], [2.693, 1.856, -12.776], [-1.453, 9.03, -12.696], [-3.662, 10.08, -12.425], [0.748, 5.571, -12.43], [2.946, 4.203, -12.067], [0.483, 3.124, -12.052], [-1.351, 11.452, -11.976], [-1.537, 6.434, -11.87], [3.028, 1.757, -10.504], [-1.565, 9.711, -10.452], [-1.531, 4.453, -10.398], [0.028, 7.1, -10.402], [-4.594, 9.768, -10.368], [1.514, 4.498, -10.37], [0.008, 1.749, -10.354], [-3.097, 7.122, -10.334], [-1.564, 11.53, -9.8], [3.061, 3.542, -9.797], [-0.005, 3.564, -9.775], [0.0, 8.867, -9.778], [1.554, 6.257, -9.737], [-1.53, 6.221, -9.735], [-4.626, 11.533, -9.744], [-3.083, 8.869, -9.713], [-1.546, 11.541, -7.904], [3.075, 3.55, -7.887], [-0.002, 8.882, -7.872], [-4.614, 11.543, -7.866], [0.004, 3.553, -7.865], [1.545, 6.233, -7.846], [-1.535, 6.225, -7.85], [-3.078, 8.882, -7.842], [-1.544, 13.316, -7.267], [3.082, 5.327, -7.257], [0.004, 5.331, -7.252], [1.539, 2.668, -7.258], [-0.011, 10.657, -7.256], [-3.074, 5.341, -7.24], [-3.076, 10.661, -7.248], [-1.533, 7.994, -7.239], [-4.62, 7.994, -5.354], [-3.075, 10.662, -5.352], [-3.076, 5.333, -5.344], [-1.537, 7.996, -5.344], [-1.535, 2.663, -5.352], [0.002, 5.329, -5.347], [-0.001, -0.003, -5.36], [1.541, 2.665, -5.354], [-1.539, 11.547, -4.722], [1.536, 0.889, -4.727], [0.0, 8.883, -4.719], [-3.079, 8.882, -4.724], [1.54, 6.217, -4.723], [-1.536, 6.218, -4.719], [3.078, 3.552, -4.725], [0.002, 3.552, -4.724], [-1.538, 11.546, -2.831], [1.538, 0.888, -2.831], [0.0, 8.882, -2.831], [-3.077, 8.882, -2.831], [1.538, 6.217, -2.831], [-1.538, 6.217, -2.831], [3.077, 3.553, -2.831], [0.0, 3.553, -2.831], [-3.077, 12.434, -2.204], [0.0, 1.776, -2.204], [-1.538, 9.77, -2.204], [-4.615, 9.77, -2.204], [0.0, 7.105, -2.204], [-3.077, 7.105, -2.204], [1.538, 4.441, -2.204], [-1.538, 4.441, -2.204], [-3.077, 12.434, -0.317], [0.0, 1.776, -0.317], [-1.538, 9.77, -0.317], [-4.615, 9.77, -0.317], [0.0, 7.105, -0.317], [-3.077, 7.105, -0.317], [1.538, 4.441, -0.317], [-1.538, 4.441, -0.317], [-4.615, 7.993, 0.307], [-3.077, 10.658, 0.307], [-3.077, 5.329, 0.307], [-1.538, 7.993, 0.307], [-1.538, 2.664, 0.307], [0.0, 5.329, 0.307], [0.0, 0.0, 0.307], [1.538, 2.664, 0.307], [-4.615, 7.993, 2.2], [-3.077, 10.658, 2.2], [-3.077, 5.329, 2.2], [-1.538, 7.993, 2.2], [-1.538, 2.664, 2.2], [0.0, 5.329, 2.2], [0.0, 0.0, 2.2], [1.538, 2.664, 2.2], [-3.077, 12.434, 2.831], [0.0, 1.776, 2.831], [-1.538, 9.77, 2.831], [-4.615, 9.77, 2.831], [0.0, 7.105, 2.831], [-3.077, 7.105, 2.831], [1.538, 4.441, 2.831], [-1.538, 4.441, 2.831], [-3.079, 12.434, 4.716], [-0.003, 1.774, 4.718], [-1.538, 9.766, 4.716], [-4.616, 9.768, 4.716], [0.001, 7.103, 4.719], [-3.076, 7.104, 4.717], [1.536, 4.44, 4.72], [-1.538, 4.439, 4.719], [-1.541, 11.542, 5.34], [1.538, 0.887, 5.344], [0.002, 8.879, 5.348], [-3.077, 8.88, 5.347], [1.541, 6.217, 5.352], [-1.54, 6.215, 5.348], [3.072, 3.552, 5.35], [-0.001, 3.548, 5.35], [-1.545, 11.542, 7.22], [1.535, 0.887, 7.228], [-3.075, 8.88, 7.232], [0.007, 8.878, 7.234], [-1.536, 6.214, 7.233], [0.0, 3.544, 7.239], [3.068, 3.552, 7.238], [1.545, 6.218, 7.241], [4.611, 2.659, 7.836], [0.005, 5.325, 7.846], [-4.62, 7.994, 7.851], [-1.53, 7.991, 7.861], [-3.082, 10.656, 7.862], [1.535, 2.655, 7.881], [-3.072, 5.33, 7.886], [-1.538, 2.661, 7.885], [4.601, 2.652, 9.714], [0.014, 5.324, 9.727], [-0.015, 10.666, 9.734], [-1.514, 7.985, 9.748], [-3.088, 10.657, 9.755], [1.531, 2.649, 9.786], [-1.536, 2.656, 9.791], [-3.061, 5.333, 9.792], [-3.07, 8.866, 10.34], [-1.556, 11.547, 10.371], [-1.503, 6.216, 10.385], [3.08, 3.528, 10.384], [-4.641, 11.513, 10.391], [0.004, 8.908, 10.398], [1.535, 6.211, 10.4], [0.002, 3.564, 10.399], [-3.012, 8.743, 12.186], [3.317, 3.351, 12.265], [-1.624, 11.731, 12.272], [-4.932, 11.343, 12.271], [-1.251, 6.116, 12.276], [-0.011, 9.138, 12.276], [0.008, 3.848, 12.283], [1.319, 6.069, 12.294], [-1.719, 9.884, 13.516], [-2.836, 7.001, 13.53], [-1.786, 4.341, 13.581], [-0.027, 2.077, 13.594], [1.825, 4.247, 13.594], [-4.454, 9.545, 13.61], [2.707, 1.575, 13.636], [0.059, 7.442, 13.665], [4.383, 2.65, 15.489], [0.004, 9.583, 15.606], [-1.352, 6.321, 15.726], [1.745, 6.005, 15.729], [-3.128, 10.282, 15.801], [1.194, 2.865, 15.825], [-3.516, 7.404, 19.024], [0.576, 0.275, 19.031], [-1.454, 3.838, 19.01], [-2.162, 10.546, 19.77], [1.955, 3.437, 19.752], [-0.106, 7.001, 19.744], [-4.452, 9.22, 20.843], [-0.322, 2.126, 20.818], [-2.396, 5.674, 20.816], [-0.222, 9.297, 21.233], [3.887, 2.197, 21.253], [1.847, 5.739, 21.22], [-2.472, 7.993, 22.199], [1.646, 0.884, 22.198], [-0.414, 4.459, 22.183], [-1.124, 11.141, 23.08], [2.994, 4.052, 23.059], [0.906, 7.558, 23.029]]}, "structure_relaxed_in_r2scan": {"lattice_angstrom": [[4.615, 2.664, 0.0], [-6.153, 10.658, 0.0], [-3.258, 2.65, 39.844]], "species": ["Bi", "Bi", "Bi", "Bi", "Bi", "Bi", "Ni", "Ni", "Ni", "Ni", "Ni", "Ni", "Ni", "Ni", "Si", "Si", "Si", "Si", "Si", "Si", "Si", "Si", "C", "C", "C", "C", "C", "C", "C", "C", "Si", "Si", "Si", "Si", "Si", "Si", "Si", "Si", "C", "C", "C", "C", "C", "C", "C", "C", "Si", "Si", "Si", "Si", "Si", "Si", "Si", "Si", "C", "C", "C", "C", "C", "C", "C", "C", "Si", "Si", "Si", "Si", "Si", "Si", "Si", "Si", "C", "C", "C", "C", "C", "C", "C", "C", "Si", "Si", "Si", "Si", "Si", "Si", "Si", "Si", "C", "C", "C", "C", "C", "C", "C", "C", "Si", "Si", "Si", "Si", "Si", "Si", "Si", "Si", "C", "C", "C", "C", "C", "C", "C", "C", "Si", "Si", "Si", "Si", "Si", "Si", "Si", "Si", "C", "C", "C", "C", "C", "C", "C", "C", "Si", "Si", "Si", "Si", "Si", "Si", "Si", "Si", "C", "C", "C", "C", "C", "C", "C", "C", "Si", "Si", "Si", "Si", "Si", "Si", "Si", "Si", "C", "C", "C", "C", "C", "C", "C", "C", "Si", "Si", "Si", "Si", "Si", "Si", "Si", "Si", "Ni", "Ni", "Ni", "Ni", "Ni", "Ni", "Ni", "Ni", "Bi", "Bi", "Bi", "Bi", "Bi", "Bi", "Bi", "Bi", "Bi", "Bi", "Bi", "Bi", "Ni", "Ni", "Ni", "Ni", "Ni", "Ni", "Bi", "Bi", "Bi", "Bi", "Bi", "Bi"], "cartesian_positions_angstrom": [[-2.224, 10.677, -14.563], [1.831, 3.615, -14.556], [-0.332, 7.039, -14.183], [0.48, 0.41, -13.56], [-1.632, 3.967, -13.206], [-3.644, 7.446, -13.198], [2.798, 1.748, -12.828], [-1.37, 8.897, -12.641], [-3.584, 9.967, -12.409], [0.76, 5.238, -12.585], [2.988, 4.072, -12.07], [0.588, 2.783, -12.372], [-1.264, 11.384, -12.019], [-1.487, 6.345, -11.815], [3.02, 1.788, -10.536], [-1.566, 9.721, -10.451], [-1.558, 4.456, -10.342], [0.003, 7.127, -10.355], [-4.595, 9.803, -10.384], [1.455, 4.496, -10.436], [-0.002, 1.835, -10.384], [-3.109, 7.139, -10.335], [-1.566, 11.556, -9.833], [3.044, 3.575, -9.825], [-0.03, 3.597, -9.708], [-0.009, 8.891, -9.751], [1.523, 6.252, -9.734], [-1.556, 6.242, -9.72], [-4.64, 11.572, -9.767], [-3.086, 8.89, -9.714], [-1.549, 11.561, -7.921], [3.065, 3.573, -7.914], [-0.007, 8.898, -7.856], [-4.623, 11.567, -7.886], [-0.007, 3.578, -7.84], [1.532, 6.239, -7.848], [-1.543, 6.24, -7.837], [-3.083, 8.901, -7.846], [-1.551, 13.336, -7.278], [3.068, 5.34, -7.245], [-0.006, 5.354, -7.225], [1.537, 2.684, -7.254], [-0.016, 10.677, -7.252], [-3.082, 5.35, -7.23], [-3.081, 10.682, -7.257], [-1.542, 8.012, -7.228], [-4.626, 8.007, -5.354], [-3.079, 10.674, -5.359], [-3.08, 5.341, -5.339], [-1.542, 8.005, -5.34], [-1.542, 2.668, -5.35], [-0.003, 5.341, -5.337], [-0.006, 0.008, -5.368], [1.54, 2.674, -5.357], [-1.544, 11.558, -4.722], [1.533, 0.896, -4.728], [-0.004, 8.894, -4.717], [-3.083, 8.893, -4.723], [1.538, 6.225, -4.716], [-1.542, 6.227, -4.712], [3.076, 3.558, -4.721], [-0.002, 3.559, -4.721], [-1.538, 11.546, -2.831], [1.538, 0.888, -2.831], [0.0, 8.882, -2.831], [-3.077, 8.882, -2.831], [1.538, 6.217, -2.831], [-1.538, 6.217, -2.831], [3.077, 3.553, -2.831], [0.0, 3.553, -2.831], [-3.077, 12.434, -2.204], [0.0, 1.776, -2.204], [-1.538, 9.77, -2.204], [-4.615, 9.77, -2.204], [0.0, 7.105, -2.204], [-3.077, 7.105, -2.204], [1.538, 4.441, -2.204], [-1.538, 4.441, -2.204], [-3.077, 12.434, -0.317], [0.0, 1.776, -0.317], [-1.538, 9.77, -0.317], [-4.615, 9.77, -0.317], [0.0, 7.105, -0.317], [-3.077, 7.105, -0.317], [1.538, 4.441, -0.317], [-1.538, 4.441, -0.317], [-4.615, 7.993, 0.307], [-3.077, 10.658, 0.307], [-3.077, 5.329, 0.307], [-1.538, 7.993, 0.307], [-1.538, 2.664, 0.307], [0.0, 5.329, 0.307], [0.0, 0.0, 0.307], [1.538, 2.664, 0.307], [-4.615, 7.993, 2.2], [-3.077, 10.658, 2.2], [-3.077, 5.329, 2.2], [-1.538, 7.993, 2.2], [-1.538, 2.664, 2.2], [0.0, 5.329, 2.2], [0.0, 0.0, 2.2], [1.538, 2.664, 2.2], [-3.077, 12.434, 2.831], [0.0, 1.776, 2.831], [-1.538, 9.77, 2.831], [-4.615, 9.77, 2.831], [0.0, 7.105, 2.831], [-3.077, 7.105, 2.831], [1.538, 4.441, 2.831], [-1.538, 4.441, 2.831], [-3.08, 12.434, 4.717], [-0.003, 1.774, 4.718], [-1.54, 9.766, 4.718], [-4.617, 9.768, 4.719], [-0.001, 7.104, 4.72], [-3.079, 7.104, 4.718], [1.535, 4.44, 4.719], [-1.539, 4.44, 4.718], [-1.542, 11.542, 5.342], [1.538, 0.888, 5.345], [-0.0, 8.88, 5.349], [-3.079, 8.88, 5.348], [1.54, 6.218, 5.348], [-1.542, 6.216, 5.346], [3.07, 3.552, 5.347], [-0.002, 3.547, 5.347], [-1.547, 11.539, 7.227], [1.536, 0.887, 7.232], [-3.08, 8.88, 7.237], [0.0, 8.878, 7.238], [-1.544, 6.215, 7.233], [-0.003, 3.542, 7.236], [3.065, 3.553, 7.236], [1.542, 6.219, 7.237], [4.608, 2.66, 7.828], [0.001, 5.326, 7.831], [-4.622, 7.993, 7.858], [-1.538, 7.991, 7.862], [-3.084, 10.653, 7.87], [1.532, 2.658, 7.878], [-3.08, 5.33, 7.884], [-1.542, 2.662, 7.878], [4.597, 2.656, 9.7], [0.004, 5.323, 9.703], [-0.019, 10.662, 9.747], [-1.534, 7.983, 9.752], [-3.088, 10.652, 9.774], [1.528, 2.655, 9.788], [-1.544, 2.658, 9.787], [-3.074, 5.33, 9.796], [-3.08, 8.861, 10.379], [-1.556, 11.557, 10.365], [-1.51, 6.208, 10.37], [3.079, 3.534, 10.381], [-4.645, 11.519, 10.387], [-0.013, 8.898, 10.405], [1.522, 6.206, 10.393], [-0.007, 3.569, 10.387], [-3.0, 8.712, 12.24], [3.353, 3.348, 12.252], [-1.607, 11.795, 12.251], [-4.957, 11.349, 12.251], [-1.264, 6.102, 12.246], [-0.078, 9.094, 12.283], [-0.013, 3.873, 12.257], [1.291, 6.029, 12.272], [-1.743, 9.993, 13.509], [-2.871, 6.882, 13.498], [-1.833, 4.305, 13.562], [-0.013, 2.133, 13.593], [1.838, 4.19, 13.589], [-4.459, 9.576, 13.652], [2.672, 1.564, 13.625], [0.034, 7.381, 13.661], [4.338, 2.741, 15.434], [0.046, 9.94, 15.573], [-1.443, 6.241, 15.706], [1.652, 6.026, 15.715], [-3.141, 10.26, 15.858], [1.195, 2.849, 15.869], [-3.526, 7.41, 19.017], [0.598, 0.208, 19.01], [-1.443, 3.812, 18.94], [-2.142, 10.537, 19.83], [1.997, 3.405, 19.738], [-0.081, 7.0, 19.732], [-4.453, 9.194, 20.856], [-0.313, 2.09, 20.727], [-2.382, 5.648, 20.723], [-0.144, 9.304, 21.273], [3.958, 2.214, 21.295], [1.921, 5.759, 21.182], [-2.416, 7.982, 22.175], [1.678, 0.897, 22.188], [-0.342, 4.453, 22.085], [-1.048, 11.149, 23.131], [3.047, 4.088, 23.035], [1.022, 7.58, 23.03]]}}], "notes_on_the_results": {"notes": ["the search could add or remove atoms at the chemical potentials given, as if from a reservoir, and the interface energy includes what that gained; had the two crystals been their only source, with pure elements left over, the same cells would give 1.31 J/m², or less if those elements reacted in turn"]}, "run_times": ["structure search with the learned potential PET-MAD, 4 runs (191 to 198 atoms): 709 to 774 s each on 16 vCPUs (Intel Xeon).", "r²SCAN relaxation in our DFT code (198 atoms): 302 s on 16 vCPUs (AMD EPYC).", "r²SCAN single point in our DFT code (198 atoms): 996 s on 16 vCPUs (AMD EPYC)."]}